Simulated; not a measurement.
{"property": "XPS core-level shifts at a defect", "host": "zinc-blende CdTe", "formula": "CdTe", "space_group": "F-43m", "defect": "F on a site of Te", "symbol": "F_Te(-1)", "charge": -1, "series": ["Core-level shifts of F in zinc-blende CdTe", "Core-level shifts of the host's atoms around a guest on a site of Te in zinc-blende CdTe"], "method": "Every value is calculated by DFT, and not measured, in the plane-wave PAW program VASP 6.6.1. The cell has 216 sites, on a lattice from r²SCAN in our DFT code, with one mean-value k-point, a cutoff of 410 eV and the PAW files Cd, F and Te_GW. The start is the lowest state of this charge in an earlier search of many sites, shapes and spins, in r²SCAN and HSE06. Its relaxation is in the meta-GGA r²SCAN, as a closed shell. That state's bonds, charges and core levels are used to choose at most three atoms, within 5.5 Å of the defect. On that structure, r²SCAN, the screened hybrid HSE06 and the GGA PBEsol give each one's binding energy as the difference of two total energies (ΔSCF), without and with a whole core hole. Its electron leaves the cell, the valence electrons relax, and the atoms and the other core electrons are held. The hole has no spin, and there is no spin–orbit coupling. Such an energy holds a constant of the PAW file, so only its shift is given, from a reference in the same supercell. Our own code aligns each cell with the perfect one by its far atoms' core levels, and takes out the potential of a charged defect's images, as Kumagai and Oba's point charges (Phys. Rev. B 89, 195205) in the crystal's calculated static permittivity. Bader charges are from critic2, with the smooth valence density summed in the whole density's basins, so they can differ from all-electron ones. The warm-ups start from neutral atoms' density, which in a charged cell draws a harmless warning from VASP's mixer (BRMIX).", "definitions": "A positive shift is to a higher binding energy. It's that between two peaks of one sample, with one Fermi level, in the limit of few defects. A defect that moves the Fermi level also moves all the peaks together, which isn't counted. A charged defect's own potential is counted, with no screening by free carriers or by a nearby defect of the other sign. The initial-state part is from the Kohn–Sham core level in the ground state, and the screening part is the rest, which is negative where the electrons screen the hole better than at the reference. The final state is the one that an SCF with a closed shell reached, and there are no satellites, widths or intensities. Few atoms lie beside a dilute defect, so a shift doesn't show that its peak could be seen. A small v is a vacancy.", "lab_check": "This method missed its lab check, whose mark was a mean miss of 25%. On 36 shifts of a host's atom with one or two known bonds changed, r²SCAN's mean miss was 0.63 eV, or 56% of the measured shifts' mean size (59% in HSE06 and 52% in PBEsol). Of the 34 that were measured at 0.3 eV or more, it gave 33 the right sign and 1 almost no shift, but it gave the smaller shift of Si–H in silicon the wrong sign. All are lines of O, C, Si, Ge or As, so no metal's line was checked, and none was measured at a lone defect in a bulk crystal. They are of the same bond at a surface, at an interface or in a film, where its strain, screening and charge differ. Our shift was too large in 13 of the 14 where our defect was charged (mostly O–H), and too small in 15 of the 22 where it was neutral. On 6 shifts between two forms of a guest, mostly in heavily doped or implanted samples, r²SCAN's mean miss was 2.55 eV (89%), with every sign right. Most of that miss is from two shifts in SiO₂ between forms of opposite charge, which it made about 2.5 times too large.", "known_error": "In our tests in r²SCAN, a cell about twice as large moved 35 shifts at 16 charged defects by a mean 0.02 eV (1.5% of their mean size) and at most 0.08, and 12 shifts at 6 neutral ones by a mean 0.04 eV (6%) and at most 0.15, at a deep defect in silicon. A cutoff of 600 eV with harder PAW files for the light elements moved 20 shifts by a mean 0.01 eV (0.7%). Like atoms' core levels in the perfect cells differ by up to 0.04 eV, and mostly by under 0.01, so a shift of under 0.1 eV means little. Searching 61 defects again, with three times the random moves, found a lower state at 7 of their 183 stable charges (4%).", "lines": [{"line": "F 1s", "atom": "F1", "which": "the defect's own F", "neighbours_in_r²SCAN": "2 Cd at 2.21 to 2.22 Å", "Bader_charge_in_r²SCAN_e": -0.81, "against": "the line of F_Te(+1) in the same crystal", "shift_eV": {"r²SCAN": -0.73, "HSE06": -0.78, "PBEsol": -0.65}, "agreement_between_methods": "The three methods agree on the sign. They span 0.13 eV, or 18% of their mean size.", "parts_in_r²SCAN_eV": {"initial_state": -0.52, "screening": -0.21}, "alignment_and_images_included_in_r²SCAN_eV": -0.37, "reference_sites_in_r²SCAN": [{"neighbours": "2 Cd at 2.22 Å", "Bader_charge_e": -0.79}]}, {"line": "Cd 3d", "atom": "Cd2", "which": "the Cd whose bonds the defect changes most, or one of several such, which is on or near a site of its own, 2.1 Å from the nearest part of the defect", "neighbours_in_r²SCAN": "1 Cd at 2.78 Å, 3 Te at 2.98 to 3.19 Å and 1 F at 3.16 Å", "Bader_charge_in_r²SCAN_e": 0.42, "against": "the line of Cd in the perfect crystal", "shift_eV": {"r²SCAN": -0.62, "HSE06": -0.65, "PBEsol": -0.59}, "agreement_between_methods": "The three methods agree on the sign. They span 0.06 eV, or 10% of their mean size.", "parts_in_r²SCAN_eV": {"initial_state": -0.59, "screening": -0.03}, "alignment_and_images_included_in_r²SCAN_eV": -0.22, "reference_sites_in_r²SCAN": [{"neighbours": "4 Te at 2.84 Å", "Bader_charge_e": 0.6}]}, {"line": "Te 3d", "atom": "Te17", "which": "of the Te at and around the defect, the one with the largest initial-state shift, which is on or near a site of its own, 4.6 Å from the nearest part of the defect", "neighbours_in_r²SCAN": "4 Cd at 2.81 to 2.99 Å", "Bader_charge_in_r²SCAN_e": -0.61, "against": "the line of Te in the perfect crystal", "shift_eV": {"r²SCAN": -0.47, "HSE06": -0.49, "PBEsol": -0.43}, "agreement_between_methods": "The three methods agree on the sign. They span 0.06 eV, or 13% of their mean size.", "parts_in_r²SCAN_eV": {"initial_state": -0.43, "screening": -0.04}, "alignment_and_images_included_in_r²SCAN_eV": -0.21, "reference_sites_in_r²SCAN": [{"neighbours": "4 Cd at 2.84 Å", "Bader_charge_e": -0.6}]}], "structure_in_r²SCAN": {"shape": "One F lies between the sites, with 2 Cd at 2.21 to 2.22 Å. A 4-fold site of Te is empty, 1.31 Å from the F. Of the host's other atoms, these have drawn together: Cd–Cd from 4.64 to 2.78 Å.", "largest_force_eV_per_Å": 0.03, "triplet_above_the_closed_shell_at_this_structure_and_k_point_eV": 1.44, "nearest_and_most_shifted_atoms": {"columns": "atom, x, y and z (Å from the defect's middle), Bader charge (e), and initial-state shift (eV; Cd 3d, F 1s and Te 3d) from its own site in the perfect crystal, or for one of the defect's own atoms from its reference", "rows": ["F1 0.657 0.006 -0.004 -0.81 -0.52", "Cd2 -2.190 0.966 0.988 +0.42 -0.59", "Cd3 -2.187 -0.997 -0.978 +0.42 -0.59", "Cd4 1.132 1.528 -1.529 +0.79 -0.41", "Cd5 1.141 -1.526 1.526 +0.79 -0.39", "Te6 2.662 3.302 0.044 -0.60 -0.24", "Te7 2.662 -0.046 -3.302 -0.60 -0.24", "Te8 2.661 0.039 3.312 -0.60 -0.24", "Te9 2.659 -3.313 -0.039 -0.60 -0.24", "Te10 -0.805 3.004 3.014 -0.60 -0.28", "Te11 -0.805 -3.016 -3.007 -0.60 -0.28", "Cd12 4.299 1.651 1.658 +0.59 -0.21", "Cd13 4.299 -1.661 -1.650 +0.59 -0.21", "Te14 -0.622 -3.143 3.142 -0.61 -0.16", "Te15 -0.627 3.134 -3.136 -0.60 -0.15", "Te16 -3.922 3.206 0.039 -0.61 -0.43", "Te17 -3.924 -0.040 -3.211 -0.61 -0.43", "Te18 -3.927 0.024 3.219 -0.61 -0.42", "Te19 -3.928 -3.222 -0.025 -0.61 -0.42"]}, "references": {"F_Te(+1)": "One F lies 0.95 Å from a 4-fold site of Te, with 2 Cd at 2.22 Å."}, "primitive_cell_Å": ["3.2787 -3.2787 0.0000", "-3.2787 0.0000 -3.2787", "3.2787 3.2787 0.0000"], "supercell_matrix": [[-3, -6, -3], [-3, 0, 3], [-3, 0, -3]], "nearest_image_Å": 19.7}, "run_times": ["r²SCAN relaxation in VASP, with core levels and a triplet's single point, 2 runs (216 atoms): 6,045 to 15,157 s each on 16 vCPUs (AMD EPYC, Intel Xeon).", "r²SCAN relaxation of the perfect cell in VASP, with core levels (216 atoms): 4,543 s on 16 vCPUs (AMD EPYC).", "r²SCAN single point in VASP, and its Bader charges in critic2, 3 runs (216 atoms): 1,247 to 2,759 s each on 16 vCPUs (AMD EPYC).", "r²SCAN single points without a core hole and with each, in VASP, from a semilocal warm-up, 4 runs (216 atoms): 2,780 to 9,979 s each on 16 vCPUs (AMD EPYC, Intel Xeon).", "HSE06 single point without a core hole, in VASP, from a semilocal warm-up, 3 runs (216 atoms): 9,036 to 12,468 s each on 16 vCPUs (AMD EPYC, Intel Xeon).", "HSE06 single point with a core hole, in VASP, from a semilocal warm-up, 6 runs (216 atoms): 6,541 to 11,326 s each on 16 vCPUs (AMD EPYC, Intel Xeon).", "PBEsol single points without a core hole and with each, in VASP, from a semilocal warm-up, 4 runs (216 atoms): 1,666 to 4,488 s each on 16 vCPUs (AMD EPYC, Intel Xeon).", "PBEsol single point without a core hole, in VASP, from a semilocal warm-up (216 atoms): 1,190 s on 16 vCPUs (AMD EPYC)."]}